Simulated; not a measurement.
{"material": "amorphous Zn₆₀Si₂₀W₂₀ oxide", "nominal_atomic_percent": {"O": 61.54, "Si": 7.69, "W": 7.69, "Zn": 23.08}, "how_its_cells_were_made": "The learned potential PET-MAD-S 1.6 cooled 6 melts of about 104 atoms (starting temperature 2300 to 2600 K) at 50 to 58 K/ps, with its pressure corrected to DFT's, to 45% of their starting temperature, and then to 300 K in a few ps. VASP, in r²SCAN+rVV10 without spin, then relaxed each glass's atoms and volume at 0 K. Springs kept the hot anions from pairing. So fast a quench leaves more disorder than a real glass has, and the composition may really crystallise or unmix.", "cell": "Number 5 of 6. One cell's values scatter about the glass's.", "atoms_in_the_cell": {"O": 64, "Si": 8, "W": 8, "Zn": 24}, "structure": {"method": "A learned potential's quench, last relaxed in r²SCAN+rVV10 by our DFT code.", "cubic_cell_side_angstrom": 11.109, "positions_angstrom": {"O": [[2.98, 4.84, 1.39], [0.41, 6.93, 7.51], [1.02, 3.28, 0.37], [8.93, 4.24, 3.39], [7.45, 9.61, 8.33], [3.69, 0.38, 10.51], [10.86, 8.84, 0.52], [1.23, 0.36, 4.05], [9.71, 8.62, 9.14], [7.13, 3.63, 8.39], [9.7, 0.29, 4.54], [10.27, 5.53, 10.82], [5.36, 9.01, 7.05], [1.35, 6.94, 1.21], [7.63, 0.03, 6.37], [1.04, 5.28, 3.16], [3.33, 6.84, 2.96], [0.15, 1.35, 6.8], [5.05, 1.46, 5.18], [9.98, 2.92, 9.83], [9.91, 7.32, 2.79], [5.18, 8.33, 1.57], [4.38, 6.53, 9.98], [8.16, 8.17, 6.13], [7.85, 2.63, 5.77], [4.32, 3.5, 9.6], [10.62, 0.96, 2.15], [3.1, 5.73, 7.46], [5.98, 5.99, 7.56], [3.43, 9.99, 3.94], [1.6, 5.4, 9.63], [1.82, 9.03, 8.66], [8.59, 9.66, 2.27], [0.37, 0.32, 10.75], [0.67, 3.73, 8.34], [1.08, 4.57, 6.05], [8.2, 7.64, 0.67], [4.38, 2.56, 1.38], [11.03, 2.6, 4.3], [5.14, 7.09, 4.59], [5.56, 5.56, 1.85], [9.54, 0.09, 8.39], [7.56, 1.72, 3.2], [2.44, 9.08, 0.23], [3.32, 3.29, 4.1], [7.3, 7.42, 3.06], [1.97, 1.0, 8.59], [7.49, 5.19, 5.63], [2.72, 2.07, 6.32], [5.98, 3.96, 3.84], [5.42, 1.17, 8.25], [6.51, 9.83, 4.52], [2.29, 7.89, 5.91], [8.39, 10.37, 10.68], [4.74, 3.79, 6.33], [9.54, 4.29, 7.05], [10.72, 9.27, 6.56], [6.18, 1.26, 10.99], [5.5, 9.03, 10.01], [5.4, 11.01, 2.12], [1.34, 9.31, 2.57], [2.01, 10.58, 6.47], [8.48, 6.33, 8.34], [2.68, 0.51, 1.88]], "Si": [[8.61, 8.03, 2.22], [1.19, 8.55, 1.13], [8.82, 9.97, 9.16], [2.19, 10.61, 3.07], [2.17, 5.97, 2.2], [10.88, 1.06, 3.74], [1.72, 1.01, 6.99], [3.99, 2.67, 5.45]], "W": [[1.33, 8.94, 6.97], [7.61, 3.26, 4.1], [1.4, 5.4, 7.65], [4.7, 0.93, 0.86], [5.54, 7.05, 2.75], [7.92, 4.93, 7.4], [6.94, 9.44, 6.3], [0.12, 4.14, 10.21]], "Zn": [[10.24, 5.55, 3.06], [9.83, 7.42, 10.68], [5.48, 7.48, 8.66], [5.53, 5.52, 5.65], [9.95, 10.59, 0.87], [6.44, 1.61, 6.66], [10.72, 3.12, 6.22], [5.04, 11.03, 4.04], [10.78, 1.27, 9.23], [8.04, 10.94, 3.57], [3.39, 8.12, 4.42], [4.39, 4.03, 2.58], [5.69, 10.55, 8.93], [7.0, 9.05, 0.11], [1.1, 1.44, 1.05], [9.73, 0.02, 6.45], [6.17, 2.56, 9.6], [4.68, 4.71, 8.17], [4.0, 8.1, 10.96], [1.48, 3.75, 4.24], [9.58, 7.69, 7.44], [1.92, 10.49, 10.07], [3.44, 5.02, 10.64], [3.64, 1.8, 9.03]]}}, "density": {"method": "The volume that VASP's r²SCAN+rVV10 gave after the learned potential's quench.", "known_error": "It was 4% from the measured density (root mean square) in 45 oxide glasses and dense films.", "g_per_cm3": 5.19}, "thermal_conductivity": {"method": "Calculated by the harmonic theory of Allen and Feldman, in r²SCAN+rVV10 without spin, by our plane-wave PAW DFT code. That relaxed the cell's atoms again at its volume, to 0.003 eV/Å, and found its force constants by perturbation theory, at 500 eV and Γ. They were interpolated to 4×4×4 wavevectors, with the long-ranged forces of the Born charges. A mode's diffusivity sums its couplings to the others by the heat flux, and we gave that sum's delta function a Gaussian's standard deviation of 1 meV, which is four spacings of the lower half of the modes. The modes have Bose–Einstein statistics, and the structure is frozen at every temperature. Anharmonicity, the long free paths of sound waves, any electrons' heat and a film's interfaces are left out.", "known_error": "It usually reads low, and it failed its check on films. For about 55 bulk oxide glasses at room temperature, it gave a median 0.8 of the measured value, and 0.65 to 1.1 for eight in ten. About a quarter of those were measured as diffusivities, which we multiplied by our own heat capacities. For 19 oxide and nitride films the median was 0.8 too, but that range was 0.5 to 1.6, and it predicted the changes between one laboratory's films no better than assuming none. In–Zn and In–Ga–Zn oxides read 0.45 to 0.75, and no oxide of Hf or Zr could be checked. Other temperatures are nearly unchecked, and the cold values can be much lower still, as Si₃N₄'s was at 100 K.", "at_300_k_w_per_m_k": 0.579, "along_x_y_and_z_at_300_k_w_per_m_k": [0.551, 0.641, 0.545], "by_temperature_w_per_m_k": {"100 K": 0.359, "150 K": 0.452, "200 K": 0.51, "250 K": 0.55, "300 K": 0.579, "400 K": 0.618, "500 K": 0.641, "600 K": 0.656}}, "dielectric_response": {"method": "Perturbation theory in r²SCAN+rVV10 by our DFT code, on a shifted 2×2×2 mesh, with the ions' part from the harmonic modes at Γ. One soft mode can dominate that part in a cell.", "known_error": "These weren't themselves checked against measurements. In 356 oxide cells both constants were a median 2% above those of a method in VASP, whose static constant erred by about 25% against measured oxides. That one was 1.6 to 1.8 times too high for five of nine films with much La or Zr, and only 0.4 to 0.6 of the four highest measured constants, those of Nb₂O₅, SrTa₂O₆, LaLuO₃ and a bismuth borate.", "electronic_dielectric_constant": 3.37, "static_dielectric_constant": 10.3, "mean_born_charges_e": {"O": -1.82, "Si": 3.3, "W": 4.63, "Zn": 2.21}}, "run_times": ["r²SCAN+rVV10 relaxation, perturbation theory with a field and Allen–Feldman sums in our DFT code (104 atoms): 400 s on 16 vCPUs (AMD EPYC)."]}